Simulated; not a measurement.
{"formula": "Sr2IrZn3", "space_group": "Fmmm", "property": "orbital make-up of the electronic states", "method": {"name": "r²SCAN, with Löwdin's projections of the states", "program": "our DFT code", "known_error": "In our tests on 61 crystals, our DFT code and VASP agreed within 0.05 eV on a centre and 1 point on a share nine times in ten, but another choice of orbitals often changes a share by 10 to 60% of itself, and typically moves a centre by 0.1 eV, or by 0.3 for an early metal's d and 0.7 for a metal's p."}, "notes": ["Our DFT code projects the states on free atoms' orbitals, made orthogonal by Löwdin's method, and our own script averages over energy, so counts and shares are approximate.", "A shell's centre is the mean energy of the middle 80% of its filled states, over all its element's atoms, and its marks are the means around their 10% and 90% points. Its count includes its share of the bonds, so a formally empty shell has one too.", "In our tests against measurement (in arXiv:1505.05245 and arXiv:2007.11150), r²SCAN put the d states of Zn and Cd 1.6 to 3.2 eV too high.", "Energies are from the Fermi level, and states are counted down to −12 eV, or −17 for Zn 3d. A shell may have gaps between its marks, so its centre is a mean and needn't be a level. Weight in a distant band can pull a mark far out, and the centre too.", "Densities of states are of both spins, and are converged to about 5%, except beside narrow peaks and in dips. Those at the Fermi level are averaged over about 0.1 eV, so beside a steep edge they take in its tail.", "The empty d shell of Sr is projected on for the shares, and not for the counts.", "The d shell of Sr is wide enough to take in part of the neighbours' states, so its weight at the Fermi level can be too high.", "These states are calculated without spin–orbit coupling, which would split Ir 5d."], "caution": "Some of these results are doubtful; see the notes after them.", "values": {"filled_shells": {"Ir 5d": {"electrons_per_atom": 8.8, "centre_eV": -1.88, "lower_mark_eV": -3.2, "upper_mark_eV": -1.0}, "Zn 3d": {"electrons_per_atom": 10.0, "centre_eV": -7.44, "lower_mark_eV": -7.8, "upper_mark_eV": -7.1}}, "states_at_the_fermi_level_per_eV_per_atom": 0.6, "mean_states_per_eV_per_atom_in_ranges_from_the_fermi_level": {"−1.5 to 0 eV": 0.48, "−0.3 to 0 eV": 0.52, "0 to 0.3 eV": 0.54, "0 to 1.5 eV": 0.64}, "shares_at_the_fermi_level_percent": {"Sr 4d": 35, "Ir 5d": 14, "Zn 3d": 1, "the rest": 50}, "states_at_the_fermi_level_per_eV_per_atom_of_its_element": {"Sr 4d": 0.64, "Ir 5d": 0.52, "Zn 3d": 0.01}}, "structure": {"cell": {"a": 8.727, "b": 8.838, "c": 14.916}, "sites": [["Sr", "8f", 0.25, 0.25, 0.25], ["Sr", "8g", 0.2428, 0, 0], ["Ir", "8i", 0, 0, 0.1616], ["Zn", "8i", 0, 0, 0.3272], ["Zn", "16m", 0, 0.2479, 0.0856]], "relaxed_in": "r²SCAN", "starting_structure": "a calculated one from the Alexandria database"}, "ground_state": {"method": "r²SCAN", "program": "our DFT code", "energy_above_hull_meV_per_atom": 67, "magnetic_order": "none"}, "notes_on_the_results": {"notes": ["Within 1.5 eV of the Fermi level the density of states, per eV and atom and averaged over about 0.1 eV, is highest (1.02) at the lower end of that range. Within 1.5 eV of the Fermi level it is lowest (0.35) at −0.55 eV.", "The rest of the states lies in shells that aren't named, such as most elements' outer s, or in no orbital, as between the atoms. At the Fermi level it is so large that the named shells are a poor description. Most metals' empty p shells aren't projected on, so their neighbours' counts and shares take in part of that weight."]}, "run_times": {"this_property": ["Our DFT code, r²SCAN single point with density of states, 2 runs (12 atoms, 6×6×6 k-mesh, 12×12×12 k-mesh for the density of states): 40 to 73 s each on 16 vCPUs.", "Of these, the runs added for the analysis of the shells (methods run: r²SCAN) used 11 vCPU-minutes.", "Of these, the runs added for the analysis of the Fermi level (methods run: r²SCAN) used 19 vCPU-minutes.", "A calculation may also rest on runs that weren't added for it."]}}